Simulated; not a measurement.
{"formula": "MnPtZn4", "space_group": "P2_1/m", "property": "orbital make-up of the electronic states", "method": {"name": "r²SCAN, with Löwdin's projections of the states", "program": "our DFT code", "known_error": "In our tests on 61 crystals, our DFT code and VASP agreed within 0.05 eV on a centre and 1 point on a share nine times in ten, but another choice of orbitals often changes a share by 10 to 60% of itself, and typically moves a centre by 0.1 eV, or by 0.3 for an early metal's d and 0.7 for a metal's p."}, "notes": ["Our DFT code projects the states on free atoms' orbitals, made orthogonal by Löwdin's method, and our own script averages over energy, so counts and shares are approximate.", "A shell's centre is the mean energy of the middle 80% of its filled states, over all its element's atoms, and its marks are the means around their 10% and 90% points. Its count includes its share of the bonds, so a formally empty shell has one too.", "In our tests against measurement (in arXiv:1505.05245 and arXiv:2007.11150), r²SCAN put the d states of Zn and Cd 1.6 to 3.2 eV too high.", "Energies are from the Fermi level, and states are counted down to −12 eV, or −17 for Zn 3d. A shell may have gaps between its marks, so its centre is a mean and needn't be a level. Weight in a distant band can pull a mark far out, and the centre too.", "Densities of states are of both spins, and are converged to about 5%, except beside narrow peaks and in dips. Those at the Fermi level are averaged over about 0.1 eV, so beside a steep edge they take in its tail.", "These states are calculated without spin–orbit coupling, which would split Pt 5d.", "The remaining notes are on the crystal's structure and ground state.", "r²SCAN can give a metal moments that are too large, or that the real one lacks, and can choose the wrong order."], "caution": "Some of these results are doubtful; see the notes after them.", "values": {"filled_shells": {"Mn 3d": {"electrons_per_atom": 5.7, "centre_eV": -3.26, "lower_mark_eV": -5.1, "upper_mark_eV": -1.4}, "Pt 5d": {"electrons_per_atom": 9.3, "centre_eV": -3.85, "lower_mark_eV": -6.1, "upper_mark_eV": -2.2}, "Zn 3d": {"electrons_per_atom": 10.0, "centre_eV": -7.94, "lower_mark_eV": -8.5, "upper_mark_eV": -7.2}}, "states_at_the_fermi_level_per_eV_per_atom": 0.28, "mean_states_per_eV_per_atom_in_ranges_from_the_fermi_level": {"−1.5 to 0 eV": 0.31, "−0.3 to 0 eV": 0.31, "0 to 0.3 eV": 0.28, "0 to 1.5 eV": 0.4}, "shares_at_the_fermi_level_percent": {"Mn 3d": 33, "Pt 5d": 10, "Zn 3d": 2, "the rest": 55}, "states_at_the_fermi_level_per_eV_per_atom_of_its_element": {"Mn 3d": 0.56, "Pt 5d": 0.16, "Zn 3d": 0.007}}, "structure": {"cell": {"a": 5.33, "b": 4.258, "c": 7.882, "beta": 109.85}, "sites": [["Mn", "2e", 0.1221, 0.25, 0.2416], ["Pt", "2e", 0.6278, 0.25, 0.2554], ["Zn", "2e", 0.0357, 0.25, 0.5839], ["Zn", "2e", 0.2062, 0.25, 0.9153], ["Zn", "2e", 0.5396, 0.25, 0.5845], ["Zn", "2e", 0.6985, 0.25, 0.9169]], "relaxed_in": "r²SCAN", "starting_structure": "a calculated one from the Alexandria database"}, "ground_state": {"method": "r²SCAN", "program": "our DFT code", "energy_above_hull_meV_per_atom": 38, "magnetic_order": "antiferromagnetic"}, "notes_on_the_results": {"notes": ["Within 1.5 eV of the Fermi level the density of states, per eV and atom and averaged over about 0.1 eV, is highest (0.69) at +1.30 eV. Within 1.5 eV of the Fermi level it is lowest (0.21) at −0.55 eV.", "The rest of the states lies in shells that aren't named, such as most elements' outer s, or in no orbital, as between the atoms. At the Fermi level it is so large that the named shells are a poor description. Most metals' empty p shells aren't projected on, so their neighbours' counts and shares take in part of that weight.", "The remaining notes are on the crystal's structure and ground state.", "The crystal's structure is within 0.1 Å of space group Cmcm.", "Started from a learned potential's guess instead, DFT relaxes the crystal into another form, with space group P2_1/m and 14.05 Å³ per atom, which is 19 meV per atom lower, and which the energy above the hull doesn't count."]}, "run_times": {"this_property": ["Our DFT code, r²SCAN single point with density of states (24 atoms, 160 k-points, 1,008-point k-mesh for the density of states, spin-polarised): 6.2 min on 16 vCPUs (Intel Xeon)."]}}